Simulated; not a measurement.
{"formula": "Sc2MnFeGe2C", "space_group": "Cm", "property": "Bader charges", "method": {"name": "r²SCAN, with Bader's analysis of the density", "program": "our DFT code", "known_error": "In our tests on over 100 crystals, our DFT code's and VASP's mean charges of an element differed by 0.01 e in the median, and by about 0.3 e at most, in perchlorates, where our DFT code's match a calculation with all the electrons."}, "notes": ["Sites are numbered by element in the order of the structure's list, and are given only where an element's atoms differ by 0.05 e or more.", "A Bader charge is not an oxidation state: in a salt it's usually smaller, and in an alloy it also counts how the atoms share the space.", "Our own script averages the atoms' charges, and gives any maximum of the density on a bond between two like atoms of a non-metal or metalloid to those atoms.", "Electrons between the atoms, as in an electride, count as an atom's unless the density has a maximum there.", "The remaining notes are on the crystal's structure and ground state.", "r²SCAN puts the magnetic metals Cr, Fe and Co too low in energy beside many of their compounds, so one that has been made can seem unstable, most of all where that element is among its competing phases.", "r²SCAN can give a metal moments that are too large, or that the real one lacks, and can choose the wrong order."], "values": {"mean_charges_e": {"Sc": 1.63, "Mn": 0.41, "Fe": 0.14, "Ge": -1.03, "C": -1.75}, "charges_of_unlike_sites_e": {"Ge1": -1.0, "Ge2": -1.06}, "mean_basin_volumes_Å3": {"Sc": 10.9, "Mn": 12.2, "Fe": 12.8, "Ge": 21.8, "C": 14.0}}, "structure": {"cell": {"a": 10.537, "b": 3.595, "c": 6.738, "beta": 125.16}, "sites": [["Sc", "2a", 0, 0, 0], ["Sc", "2a", 0.1215, 0, 0.5491], ["Mn", "2a", 0.3608, 0, 0.1975], ["Fe", "2a", 0.7589, 0, 0.3527], ["Ge", "2a", 0.4142, 0, 0.6114], ["Ge", "2a", 0.7043, 0, 0.9345], ["C", "2a", 0.5604, 0, 0.2748]], "relaxed_in": "r²SCAN", "starting_structure": "a calculated one from the Open Quantum Materials Database"}, "ground_state": {"method": "r²SCAN", "program": "our DFT code", "energy_above_hull_meV_per_atom": 25, "magnetic_order": "antiferromagnetic"}, "run_times": {"this_property": ["Our DFT code, r²SCAN single point with Bader charges (14 atoms, 576 k-points, spin-polarised): 2.9 min on 16 vCPUs (AMD EPYC)."]}}